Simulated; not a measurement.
{"formula": "CuMgInTe3", "space_group": "Cm", "property": "band gap", "method": {"name": "HSE06, without phonons or spin–orbit coupling, but for the values that name the coupling", "program": "dft", "known_error": "In our tests on 80 compounds of Cu or Ag, HSE06 missed the measured gap by 0.35 eV on average, and was usually too narrow."}, "notes": ["The change that spin–orbit coupling makes to the gap is from HSE06 made self-consistent with it."], "structure": {"cell": {"a": 14.751, "b": 4.444, "c": 6.274, "beta": 115.17}, "sites": [["Cu", "2a", 0, 0, 0], ["Mg", "2a", 0.3385, 0, 0.3247], ["In", "2a", 0.6631, 0, 0.6375], ["Te", "2a", 0.1573, 0, 0.9134], ["Te", "2a", 0.4985, 0, 0.2042], ["Te", "2a", 0.8448, 0, 0.5958]], "relaxed_in": "r²SCAN+rVV10", "starting_structure": "a calculated one, made by putting other elements into a structure from the Materials Project or the Crystallography Open Database and relaxing it with the learned potential PET-OMat"}, "values": {"band_gap_eV": 1.42, "gap_type": "direct", "valence_top_at": "Γ", "conduction_bottom_at": "Γ", "least_direct_gap_eV": 1.42, "band_gap_with_spin_orbit_eV": 1.23, "least_direct_gap_with_spin_orbit_eV": 1.23}, "ground_state": {"method": "r²SCAN+rVV10", "program": "dft", "energy_above_hull_meV_per_atom": 27, "band_gap_eV": 0.86, "band_gap_with_spin_orbit_eV": 0.74, "magnetic_order": "none"}, "run_times": {"this_property": ["HSE06 single point with band energies (6 atoms, 72 k-points, bands at 3 k-points): 1.7 min on 16 vCPUs (AMD EPYC).", "HSE06 single point (6 atoms, 30 k-points): 23 s on 16 vCPUs (AMD EPYC).", "HSE06+SOC single point (6 atoms, 30 k-points): 2.1 min on 16 vCPUs (AMD EPYC).", "Together these used 67 vCPU-minutes."]}}